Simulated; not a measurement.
{"formula": "Ba3AgRu2O9", "space_group": "P-3m1", "property": "relaxed structure and formation energy", "method": {"name": "r²SCAN", "program": "dft", "known_error": "On oxides and halides in our tests, it missed measured formation enthalpies by 0.07 eV per atom and volumes by 1% on average. Its competing phases and elements may have used any of our builds. Put on one zero, their energies agreed within 0.13 meV per atom in nine of ten, but about one magnetic run in fifty ended in another state."}, "notes": ["The hull is built from a list of measured and predicted phases of these elements, in the same method. Most of those were relaxed by a learned potential and then loosely by DFT, which in a few left the potential's cell as it was.", "In our tests the cohesive energies of 22 transition metals missed by 0.4 eV per atom on average, and a compound carries its elements' errors in proportion.", "The states at the Fermi level are averaged over about 0.1 eV.", "A label such as Ba1 counts that element's sites, in the structure's order.", "The formation energy is relative to fcc Ag, bcc Ba, hcp Ru and O₂ molecules.", "Our list of phases has no other structure of this formula, so none was compared.", "Without a U, r²SCAN can turn an insulating oxide or halide with moments into a metal.", "The calculation leaves out spin–orbit coupling, which is strong on Ru, and can change or remove the moments, and with them the order and any gap.", "r²SCAN can give a metal moments that are too large, or that the real one lacks, and can choose the wrong order."], "caution": "Some of these results are doubtful; see the notes after them.", "values": {"formation_energy_eV_per_atom": -1.895, "energy_above_hull_meV_per_atom": 6, "cohesive_energy_eV_per_atom": 5.04, "band_gap_eV": 0.0, "states_at_fermi_level_per_eV_per_atom": 0.5, "unenhanced_sommerfeld_coefficient_mJ_per_K2_per_mol_of_atoms": 1.17, "density_g_per_cm3": 6.84, "volume_Å3_per_atom": 14.01, "magnetic_order": "antiferromagnetic", "kind_of_order_is_decided_in_this_method": true, "net_moment_μB_per_formula_unit": 0.0, "dimensions_of_bonding": 3, "is_polar": false, "nearest_neighbours_Å": {"Ru–O": 1.87, "Ag–O": 2.27, "Ba–O": 2.84}, "neighbours": {"Ag": "6 O at 2.27 Å [AgO₆ octahedron, angles 85 to 95°]", "Ba1": "12 O (6 at 2.84 and 6 at 2.89 Å) [BaO₁₂ cuboctahedron]", "Ba2": "12 O (9 at 2.90 and 3 at 3.10 Å) [BaO₁₂ cuboctahedron]", "Ru": "6 O (3 at 1.87 and 3 at 2.05 Å) [RuO₆ octahedron, uneven bonds]", "O1": "2 Ru at 2.05 Å (180° apart) and 4 Ba (2 at 2.89 and 2 at 2.90 Å)", "O2": "1 Ru at 1.87 Å, 1 Ag at 2.27 Å (Ru–O–Ag 174°) and 4 Ba (1 at 2.84, 2 at 2.90 and 1 at 3.10 Å)"}, "shortest_distances_of_other_pairs_Å": {"Ba–Ru": 3.54, "Ag–Ba": 3.57}, "lowest_mixture_of_other_formulas": [{"formula": "Ba4Ru3O12", "space_group": "R-3m", "share_of_atoms": 0.422, "formation_energy_eV_per_atom": -2.063, "structure_is_from": "our own calculations"}, {"formula": "Ba3Ru2O9", "space_group": "R-3c", "share_of_atoms": 0.389, "formation_energy_eV_per_atom": -2.036, "structure_is_from": "Alexandria"}, {"formula": "Ba5Ru2O9(O2)", "space_group": "C2/c", "share_of_atoms": 0.1, "formation_energy_eV_per_atom": -2.271, "structure_is_from": "the Materials Project"}, {"formula": "Ag3O", "space_group": "P-31m", "share_of_atoms": 0.089, "formation_energy_eV_per_atom": -0.128, "structure_is_from": "the Materials Project"}], "energy_above_that_mixture_meV_per_atom": 6}, "structure": {"cell": {"a": 5.784, "c": 7.256}, "sites": [["Ag", "1a", 0, 0, 0], ["Ba", "1b", 0, 0, 0.5], ["Ba", "2d", "1/3", "2/3", 0.1732], ["Ru", "2d", "1/3", "2/3", 0.6647], ["O", "3f", 0.5, 0, 0.5], ["O", "6i", 0.1772, 0.8228, 0.8047]], "relaxed_in": "r²SCAN", "before_relaxation": {"source": "a calculated one from the Alexandria database", "space_group": "P-3m1", "cell": {"a": 5.882, "c": 7.374}, "sites": [["Ag", "1a", 0, 0, 0], ["Ba", "1b", 0, 0, 0.5], ["Ba", "2d", "1/3", "2/3", 0.1765], ["Ru", "2d", "1/3", "2/3", 0.665], ["O", "3f", 0.5, 0, 0.5], ["O", "6i", 0.1781, 0.8219, 0.8046]]}}, "notes_on_the_results": {"notes": ["DFT reaches this structure both by itself and after a learned potential has taken the relaxation's first steps. No distortion of lower symmetry was looked for, except any that an order of spins or orbitals brings, so the crystal may be unstable against one.", "In a separate calculation of its elastic constants at 0 K, a strain lowered the structure's energy, so it came out mechanically unstable. These values are for it undistorted.", "Through its 6 O, Ag shares faces with 8 Ba, and corners with 6 Ru. Through its 12 O, Ba1 shares faces with 2 Ag, 6 Ba and 6 Ru, and corners with 12 Ba. Through its 12 O, Ba2 shares faces with 3 Ag, 6 Ba and 5 Ru, and corners with 12 Ba. Through its 6 O, Ru shares faces with 8 Ba, and corners with 3 Ag and 3 Ru (Ru–O–Ru 180°).", "Its Fermi level lies about 0.2 eV below a gap of about 1.0 eV, with 2 holes between them for every 30 atoms."]}, "run_times": {"relaxation_and_ground_state": ["The learned potential PET-MAD, first guess at the structure, which DFT may not use (15 atoms): 9 s on 4 vCPUs (AMD EPYC).", "r²SCAN single point, 7 runs (15 atoms): from 12 s (144 k-points, light settings) to 28 s (144 k-points, spin-polarised, light settings) on 4 vCPUs (AMD EPYC), summing to 2.0 min.", "r²SCAN single point, 19 runs (spin-polarised): from 8 s (15 atoms, 100 k-points, light settings) to 31 s (15 atoms, 486 k-points) on 16 vCPUs, summing to 5.0 min.", "r²SCAN relaxation, 4 runs (spin-polarised): from 14 s (15 atoms, 100 k-points, 6 steps) to 31 s (15 atoms, 240 k-points, 6 steps) on 16 vCPUs (AMD EPYC), summing to 99 s.", "r²SCAN single point with band energies (30 atoms, 243 k-points, bands at 69 k-points, spin-polarised): 47 s on 16 vCPUs (AMD EPYC).", "Together these used 2.1 vCPU-hours."]}}